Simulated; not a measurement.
{"formula": "MgBeSi2P4", "space_group": "I-4", "property": "point defect", "of": {"defect": "Mg vacancy"}, "method": {"name": "HSE06 supercell at one k-point, with the atoms held where r²SCAN left them after a search in PBEsol, and corrected for its size", "program": "VASP 6.6.1, with our DFT code for the band gap and the permittivities, and pydefect 0.10.1 for the correction", "known_error": "This sort of defect wasn't checked systematically, but donors' levels deeper than 0.1 eV were 0.3 eV from measured ones on average, and anion vacancies' 0.5 eV."}, "notes": ["Charges from +4 to −2 were calculated, in a supercell of 48 atoms whose images lie 10.0 Å apart. There, at one mean-value k-point, away from Γ, VASP relaxed 43 defect structures with PBEsol, and then, with r²SCAN, the best at each charge that the defect held. A relaxation stops, often at its first step in the second functional, once it is predicted to gain under 4 meV more in the first or 8 meV in the second, and that gain is counted. One that runs out of steps may have up to 50 meV left. The size correction (after Kumagai and Oba) uses a static permittivity of 10.1 to 10.4 by axis.", "The remaining notes are on the crystal's structure and ground state.", "The gap in r²SCAN is typically 20 to 30% too narrow, by our tests."], "caution": "Some of these results are doubtful; see the notes after them.", "values": {"host_band_gap_eV": 1.98, "stable_charges": [4, 3, 2, 0, -1, -2], "further_charges_may_be_stable": true, "transition_levels": [{"charges": "+4/+3", "above_valence_band_eV": 0.3, "below_conduction_band_eV": 1.68}, {"charges": "+3/+2", "above_valence_band_eV": 0.34, "below_conduction_band_eV": 1.64}, {"charges": "+2/0", "above_valence_band_eV": 0.73, "below_conduction_band_eV": 1.25}, {"charges": "0/-1", "above_valence_band_eV": 0.77, "below_conduction_band_eV": 1.21}, {"charges": "-1/-2", "above_valence_band_eV": 1.21, "below_conduction_band_eV": 0.77}]}, "structure": {"cell": {"a": 5.368, "c": 10.417}, "sites": [["Mg", "2a", 0, 0, 0], ["Be", "2c", 0, 0.5, 0.25], ["Si", "2b", 0, 0, 0.5], ["Si", "2d", 0, 0.5, 0.75], ["P", "8g", 0.2288, 0.2354, 0.3657]], "relaxed_in": "r²SCAN", "starting_structure": "a calculated one from the Open Quantum Materials Database"}, "ground_state": {"method": "r²SCAN", "program": "our DFT code", "energy_above_hull_meV_per_atom": 54, "magnetic_order": "none"}, "notes_on_the_results": {"notes": ["VASP then ran HSE06 on eight of the defect's structures and on the perfect cell, with the atoms held. Those are the states that were stable in r²SCAN or might become so, and the hybrid hasn't tested any other charge. The valence-band top is the perfect cell's highest level, moved by r²SCAN's step from its k-point to the true top, and the gap of 2.0 eV is HSE06's by our DFT code.", "As the Fermi level rises through the gap, the defect's charge goes from +4 to +3, then +2, then 0, then −1, then −2. (+4/+3) lies 0.30 eV above the valence-band top and 1.68 eV below the conduction-band bottom. (+3/+2) lies 0.34 eV above the valence-band top and 1.64 eV below the conduction-band bottom. (+2/0) lies 0.73 eV above the valence-band top and 1.25 eV below the conduction-band bottom. It takes more than one electron at once (negative U), and there the charge +1 lies 0.18 eV higher. (0/−1) lies 0.77 eV above the valence-band top and 1.21 eV below the conduction-band bottom. (−1/−2) lies 1.21 eV above the valence-band top and 0.77 eV below the conduction-band bottom.", "Counting from the valence-band top, the study from r²SCAN's energies, in the same gap, has (+4/+3) at 0.24 eV; (+3/+2) at 0.35 eV; (+2/−1) at 0.72 eV; (−1/−2) at 1.28 eV.", "At a charge of −2, its 4 nearest P (at first 2.47 Å away) move about 0.2 Å inwards. At a charge of −1, with one unpaired electron and 55% of the atoms' spin on one P, its 4 nearest P (at first 2.47 Å away) move about 0.2 Å inwards. At a charge of 0, one P atom nearby moves 1.1 Å towards the site, and then has 2 Si at 2.36 to 2.39 Å and 1 P at 2.43 Å, while one other P atom moves 0.6 Å. At a charge of +2, one P atom nearby moves 2.5 Å, into the empty site, and then has 3 P at 2.26 to 2.29 Å. At a charge of +3, with one unpaired electron and 51% of the atoms' spin on one Si, one P atom nearby moves 2.4 Å, into the empty site, and then has 3 P at 2.28 Å.", "At a charge of +4 at least one starting structure didn't settle, or rearranged the whole cell, and is left out. At a charge of 0 or above, the vacancy's holes can bond the anions around it in many ways. So further starting structures brought those anions together, or moved one towards the empty site. The most promising new structures, if any, were also relaxed in r²SCAN, and count where it finds them clearly lower. A still lower one isn't ruled out. That near the valence-band top, and at so high a charge, (+4/+3) may not lie in the gap at all, given the error of the correction for the cell's size.", "At a charge of +2 and +3 it has in effect become P on Mg's site beside a vacancy of P. No barrier to that change was calculated, so a plain vacancy may persist, with other levels. Only the nearest neighbours are listed, so longer bonds may be left out.", "The study in r²SCAN has these doubts, which the hybrid hasn't tested. With the Fermi level at the conduction-band bottom, Be on Mg's site and a distant vacancy of Be together cost 0.7 eV less, so there this vacancy may turn into such a pair.", "The charge +3 is stable by only 0.02 eV, which is within this method's error, so it may not be stable at all."]}, "run_times": {"this_property": ["Our DFT code, r²SCAN single point (8 atoms, 75 k-points): 4 s on 4 vCPUs (Intel Xeon 6975P-C).", "Our DFT code, HSE06 single point with band energies (8 atoms, 75 k-points, bands at 4 k-points): 44 s on 16 vCPUs (Intel Xeon).", "Our DFT code, r²SCAN single point with band energies (8 atoms, 128 k-points, bands at 4 k-points): 4 s on 4 vCPUs (AMD EPYC 9R45).", "Our DFT code, r²SCAN DFPT Γ-point phonons, permittivity and Born charges with their ground state (8 atoms, 5×5×5 k-mesh, further k-points of its own for the field's response): 52 s on 4 vCPUs (Intel Xeon 6975P-C).", "pydefect, finite-size charge corrections, 55 runs: 2 to 4 s each on 4 vCPUs, summing to 2.3 min.", "Its runs, timed or not, include those on the perfect crystal, and the semilocal search for the defect's structures."]}}